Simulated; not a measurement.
{"formula": "Rb2RuBr2F4", "space_group": "P-1", "property": "Bader charges", "method": {"name": "r²SCAN, with Bader's analysis of the density", "program": "our DFT code", "known_error": "In our tests on over 100 crystals, our DFT code's and VASP's mean charges of an element differed by 0.01 e in the median, and by about 0.3 e at most, in perchlorates, where our DFT code's match a calculation with all the electrons."}, "notes": ["A Bader charge is not an oxidation state: in a salt it's usually smaller, and in an alloy it also counts how the atoms share the space.", "Our own script averages the atoms' charges, and gives any maximum of the density on a bond between two like atoms of a non-metal or metalloid to those atoms.", "The remaining notes are on the crystal's structure and ground state.", "r²SCAN can choose the wrong magnetic order, or give one to a crystal that really has none."], "caution": "The crystal's structure or ground state is in some doubt; see the notes after the results.", "structure": {"cell": {"a": 6.18, "b": 6.695, "c": 6.753, "alpha": 115.5, "beta": 95.33, "gamma": 116.01}, "sites": [["Rb", "2i", 0.2644, 0.5495, 0.8103], ["Ru", "1a", 0, 0, 0], ["Br", "2i", 0.2717, 0.0512, 0.3365], ["F", "2i", 0.1979, 0.3781, 0.1328], ["F", "2i", 0.2348, 0.9765, 0.8424]], "relaxed_in": "r²SCAN", "starting_structure": "a calculated one from the Alexandria database"}, "values": {"mean_charges_e": {"Rb": 0.9, "Ru": 1.84, "Br": -0.47, "F": -0.68}, "mean_basin_volumes_Å3": {"Rb": 27.4, "Ru": 11.6, "Br": 37.7, "F": 16.4}}, "ground_state": {"method": "r²SCAN", "program": "our DFT code", "energy_above_hull_meV_per_atom": 29, "magnetic_order": "antiferromagnetic"}, "notes_on_the_results": {"notes": ["The basins leave out 2% of the cell, where the density is under 0.001 electrons per bohr³.", "The remaining notes are on the crystal's structure and ground state.", "The crystal's relaxation began in space group I4/mmm with 9 atoms in the primitive cell, and didn't keep that symmetry.", "Without a U, the gap in r²SCAN of a compound with moments on an open d shell can be several times too narrow.", "The ground state leaves out spin–orbit coupling, which is strong on Ru, and can change or remove the moments, and with them the order and any gap."]}, "run_times": {"this_property": ["Our DFT code, r²SCAN single point with Bader charges (36 atoms, 54 k-points, spin-polarised): 3.3 min on 16 vCPUs (Intel Xeon)."]}}